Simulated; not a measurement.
{"formula": "YHPo", "space_group": "P-6m2", "property": "Bader charges", "method": {"name": "r²SCAN, with Bader's analysis of the density", "program": "our DFT code", "known_error": "In our tests on over 100 crystals, our DFT code's and VASP's mean charges of an element differed by 0.01 e in the median, and by about 0.3 e at most, in perchlorates, where our DFT code's match a calculation with all the electrons."}, "notes": ["A Bader charge is not an oxidation state: in a salt it's usually smaller, and in an alloy it also counts how the atoms share the space.", "Our own script averages the atoms' charges, and gives any maximum of the density on a bond between two like atoms of a non-metal or metalloid to those atoms.", "The values leave out spin–orbit coupling.", "The remaining notes are on the crystal's structure and ground state.", "Nearly all the compounds of Po from which the hull is built are copies of like elements' compounds, so a missing competing phase is likelier than usual.", "Without spin–orbit coupling, the gap in r²SCAN of a compound of Pb, Bi or Po can be far wider than the real one, as it is in PbTe and Bi₂Te₃.", "With spin–orbit coupling a gap in r²SCAN is usually too narrow, so it needn't be nearer the real one than the gap without."], "structure": {"cell": {"a": 4.071, "c": 4.364}, "sites": [["Y", "1a", 0, 0, 0], ["H", "1c", "1/3", "2/3", 0], ["Po", "1f", "2/3", "1/3", 0.5]], "relaxed_in": "r²SCAN", "starting_structure": "a guess, made by putting other elements into another crystal's structure, with its cell estimated from like compounds, by learned potentials and a fit to DFT's volumes"}, "values": {"mean_charges_e": {"Y": 1.81, "H": -0.68, "Po": -1.13}, "mean_basin_volumes_Å3": {"Y": 15.6, "H": 9.2, "Po": 37.8}}, "ground_state": {"method": "r²SCAN", "program": "our DFT code", "energy_above_hull_meV_per_atom": 0, "magnetic_order": "none"}, "run_times": {"this_property": ["Our DFT code, r²SCAN single point with Bader charges (3 atoms, 9×9×9 k-mesh): 7 s on 4 vCPUs (Intel Xeon)."]}}